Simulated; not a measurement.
{"formula": "C34H30N4O12", "space_group": "P-1", "property": "orbital make-up of the electronic states", "method": {"name": "r²SCAN+rVV10, with Löwdin's projections of the states", "program": "our DFT code", "known_error": "In our tests on 61 crystals, our DFT code and VASP agreed within 0.05 eV on a centre and 1 point on a share nine times in ten, but another choice of orbitals often changes a share by 10 to 60% of itself, and typically moves a centre by 0.1 eV, or by 0.3 for an early metal's d and 0.7 for a metal's p."}, "notes": ["Our DFT code projects the states on free atoms' orbitals, made orthogonal by Löwdin's method, and our own script averages over energy, so counts and shares are approximate.", "A shell's centre is the mean energy of the middle 80% of its filled states, over all its element's atoms, and its marks are the means around their 10% and 90% points. Its count includes its share of the bonds, so a formally empty shell has one too.", "What a shell has below the lowest energy that is counted, as in the 2s bands of N, O and F, is left out, so its count can be short.", "Energies are from the valence-band top, and states are counted down to −12 eV. A shell may have gaps between its marks, so its centre is a mean and needn't be a level. Weight in a distant band can pull a mark far out, and the centre too.", "The shares of the highest filled and the lowest empty state are means over any states that are degenerate with them. Those within 0.3 eV can differ, since a flatter band nearby can outweigh that state.", "The rest of the states lies in shells that aren't named, such as most elements' outer s, or in no orbital, as between the atoms."], "caution": "The crystal's structure or ground state is in some doubt; see the notes after the results.", "values": {"filled_shells": {"C 2p": {"electrons_per_atom": 2.6, "centre_eV": -4.93, "lower_mark_eV": -9.4, "upper_mark_eV": -1.0}, "H 1s": {"electrons_per_atom": 0.6, "centre_eV": -6.11, "lower_mark_eV": -9.7, "upper_mark_eV": -3.3}, "O 2p": {"electrons_per_atom": 4.8, "centre_eV": -4.01, "lower_mark_eV": -8.2, "upper_mark_eV": -1.3}, "N 2p": {"electrons_per_atom": 3.5, "centre_eV": -4.3, "lower_mark_eV": -9.7, "upper_mark_eV": -0.7}}, "shares_within_0.3_eV_of_the_valence_band_top_percent": {"C 2p": 82, "N 2p": 16, "O 2p": 2, "the rest": 1}, "shares_within_0.3_eV_of_the_conduction_band_bottom_percent": {"C 2p": 62, "N 2p": 36, "the rest": 2}, "shares_of_the_highest_filled_state_percent": {"C 2p": 82, "N 2p": 16, "O 2p": 1, "the rest": 1}, "shares_of_the_lowest_empty_state_percent": {"C 2p": 63, "N 2p": 35, "the rest": 2}}, "structure": {"cell": {"a": 6.824, "b": 10.149, "c": 11.477, "alpha": 86.27, "beta": 76.83, "gamma": 73.76}, "sites": [["C", "2i", 0.0327, 0.0606, 0.387], ["C", "2i", 0.0602, 0.1213, 0.2644], ["C", "2i", 0.0868, 0.0328, 0.5881], ["C", "2i", 0.121, 0.0937, 0.4762], ["C", "2i", 0.1118, 0.6773, 0.1928], ["C", "2i", 0.1299, 0.5411, 0.1806], ["C", "2i", 0.1667, 0.7592, 0.0923], ["C", "2i", 0.2073, 0.4798, 0.0657], ["C", "2i", 0.2435, 0.7031, 0.9805], ["C", "2i", 0.2506, 0.1938, 0.4584], ["C", "2i", 0.2668, 0.562, 0.9637], ["C", "2i", 0.3032, 0.2905, 0.9433], ["C", "2i", 0.3283, 0.149, 0.9274], ["C", "2i", 0.363, 0.3732, 0.8418], ["C", "2i", 0.4105, 0.0924, 0.8159], ["C", "2i", 0.4464, 0.3109, 0.7276], ["C", "2i", 0.4696, 0.1739, 0.7157], ["H", "2i", 0.0538, 0.7235, 0.2808], ["H", "2i", 0.0999, 0.6133, 0.4882], ["H", "2i", 0.0868, 0.4785, 0.2571], ["H", "2i", 0.1555, 0.0551, 0.6583], ["H", "2i", 0.1449, 0.8676, 0.1057], ["H", "2i", 0.1681, 0.2644, 0.1694], ["H", "2i", 0.277, 0.0896, 0.0045], ["H", "2i", 0.283, 0.7648, 0.9026], ["H", "2i", 0.2551, 0.4695, 0.489], ["H", "2i", 0.3209, 0.6331, 0.5928], ["H", "2i", 0.3709, 0.6192, 0.723], ["H", "2i", 0.4296, 0.9844, 0.8023], ["H", "2i", 0.496, 0.373, 0.6523], ["H", "2i", 0.4783, 0.7758, 0.6168], ["H", "2i", 0.4661, 0.8745, 0.3713], ["O", "2i", 0.0111, 0.0768, 0.1824], ["O", "2i", 0.1441, 0.2244, 0.2556], ["O", "2i", 0.1745, 0.3098, 0.5015], ["O", "2i", 0.2461, 0.5671, 0.4882], ["O", "2i", 0.3589, 0.6811, 0.6534], ["O", "2i", 0.4439, 0.1455, 0.4034], ["N", "2i", 0.2253, 0.3465, 0.0522], ["N", "2i", 0.3426, 0.5069, 0.8541]], "relaxed_in": "r²SCAN+rVV10", "starting_structure": "a measured one from the Crystallography Open Database"}, "ground_state": {"method": "r²SCAN+rVV10", "program": "our DFT code", "energy_above_hull_meV_per_atom": 186, "magnetic_order": "none"}, "notes_on_the_results": {"notes": ["The remaining notes are on the crystal's structure and ground state.", "Its volume ends 7% smaller than in the measured structure from which it began. The calculation leaves out thermal and zero-point expansion.", "In our tests on crystals of molecules, so narrow a gap in r²SCAN+rVV10 was typically 25 to 40% narrower than HSE06's, which may itself be too narrow."]}, "run_times": {"this_property": ["Our DFT code, r²SCAN+rVV10 single point with density of states (80 atoms, 36 k-points, 270-point k-mesh for the density of states): 4.7 min on 16 vCPUs (Intel Xeon)."]}}